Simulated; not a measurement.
{"formula": "La4SnSb2Te", "space_group": "I-4m2", "property": "orbital make-up of the electronic states", "method": {"name": "r²SCAN+rVV10, with Löwdin's projections of the states", "program": "our DFT code", "known_error": "In our tests on 61 crystals, our DFT code and VASP agreed within 0.05 eV on a centre and 1 point on a share nine times in ten, but another choice of orbitals often changes a share by 10 to 60% of itself, and typically moves a centre by 0.1 eV, or by 0.3 for an early metal's d and 0.7 for a metal's p."}, "notes": ["Our DFT code projects the states on free atoms' orbitals, made orthogonal by Löwdin's method, and our own script averages over energy, so counts and shares are approximate.", "A shell's centre is the mean energy of the middle 80% of its filled states, over all its element's atoms, and its marks are the means around their 10% and 90% points. Its count includes its share of the bonds, so a formally empty shell has one too.", "Energies are from the Fermi level, and states are counted down to −12 eV, or −17 for La 5d, Sn 5s, Sn 5p, Sb 5s, Sb 5p, Te 5s and Te 5p. A shell may have gaps between its marks, so its centre is a mean and needn't be a level. Weight in a distant band can pull a mark far out, and the centre too.", "Densities of states are of both spins, and are converged to about 5%, except beside narrow peaks and in dips. Those at the Fermi level are averaged over about 0.1 eV, so beside a steep edge they take in its tail.", "The rest of the states lies in shells that aren't named, such as most elements' outer s, or in no orbital, as between the atoms. Most metals' empty p shells aren't projected on, so their neighbours' counts and shares take in part of that weight.", "The d shell of La is wide enough to take in part of the neighbours' states, so its weight in the filled states and at the Fermi level can be too high.", "The f shell of La is empty in the free atom, so its count is mixed in from other states, and its weight in the filled states and at the Fermi level depends much on the projection.", "These states are calculated without spin–orbit coupling, which would split Sb 5p, Sn 5p and Te 5p."], "values": {"filled_shells": {"La 5d": {"electrons_per_atom": 2.0, "centre_eV": -2.12, "lower_mark_eV": null, "upper_mark_eV": -0.6}, "La 4f": {"electrons_per_atom": 0.1, "centre_eV": -1.45, "lower_mark_eV": -4.3, "upper_mark_eV": -0.3}, "Sn 5s": {"electrons_per_atom": 1.4, "centre_eV": -6.46, "lower_mark_eV": -6.7, "upper_mark_eV": -5.8}, "Sn 5p": {"electrons_per_atom": 3.0, "centre_eV": -0.94, "lower_mark_eV": -2.2, "upper_mark_eV": -0.4}, "Sb 5s": {"electrons_per_atom": 1.5, "centre_eV": -8.72, "lower_mark_eV": -9.0, "upper_mark_eV": -8.3}, "Sb 5p": {"electrons_per_atom": 3.7, "centre_eV": -1.9, "lower_mark_eV": -2.7, "upper_mark_eV": -1.1}, "Te 5s": {"electrons_per_atom": 1.6, "centre_eV": -11.61, "lower_mark_eV": -11.8, "upper_mark_eV": -11.4}, "Te 5p": {"electrons_per_atom": 4.4, "centre_eV": -3.36, "lower_mark_eV": -3.9, "upper_mark_eV": -2.4}}, "states_at_the_fermi_level_per_eV_per_atom": 0.16, "mean_states_per_eV_per_atom_in_ranges_from_the_fermi_level": {"−1.5 to 0 eV": 0.65, "−0.3 to 0 eV": 0.19, "0 to 0.3 eV": 0.19, "0 to 1.5 eV": 0.52}, "shares_at_the_fermi_level_percent": {"La 5d": 51, "Sn 5p": 24, "Sb 5p": 11, "La 4f": 9, "Te 5p": 1, "the rest": 3}, "states_at_the_fermi_level_per_eV_per_atom_of_its_element": {"La 5d": 0.17, "La 4f": 0.031, "Sn 5s": 0.001, "Sn 5p": 0.32, "Sb 5s": 0.001, "Sb 5p": 0.071, "Te 5s": 0.0, "Te 5p": 0.016}}, "structure": {"cell": {"a": 6.525, "c": 13.05}, "sites": [["La", "4e", 0, 0, 0.2501], ["La", "4f", 0, 0.5, 0.003], ["Sn", "2a", 0, 0, 0], ["Sb", "2b", 0, 0, 0.5], ["Sb", "2c", 0, 0.5, 0.25], ["Te", "2d", 0, 0.5, 0.75]], "relaxed_in": "r²SCAN+rVV10", "starting_structure": "a calculated one from the Alexandria database"}, "ground_state": {"method": "r²SCAN+rVV10", "program": "our DFT code", "energy_above_hull_meV_per_atom": 15, "magnetic_order": "none"}, "notes_on_the_results": {"notes": ["Part of La 5d lies far down, among the s bands, which pull its lower mark down to −6.7 eV, so that isn't given as a value.", "Within 1.5 eV of the Fermi level the density of states, per eV and atom and averaged over about 0.1 eV, is highest (1.30) at the upper end of that range. Within 1.5 eV of the Fermi level it is lowest (0.15) at −0.05 eV."]}, "run_times": {"this_property": ["Our DFT code, r²SCAN+rVV10 single point with density of states (8 atoms, 6×6×6 k-mesh, 11×11×11 k-mesh for the density of states): 23 s on 16 vCPUs (AMD EPYC)."]}}